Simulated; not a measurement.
{"formula": "Gd2Ge2O7", "space_group": "C2/m", "property": "surface energy and band edges", "of": {"face": "(0 0 1)", "termination": "half a plane of O, with Ge at 0.43 Å beneath it as cut"}, "method": {"name": "r²SCAN on a slab, with HSE06 for the band edges that are marked so", "program": "dft"}, "notes": ["The cut leaves half of one plane on each side, and a face that ends in a whole plane can have very different values.", "The cut breaks 9.1 Ge–O (1.74 to 1.76 Å) bonds per nm², for the two new faces together.", "The slab is bare and stoichiometric. A learned potential (PET-OMat, with Tb for Gd) chose its cut and starting positions, from which r²SCAN relaxed it, with its middle held.", "The remaining notes are on the crystal's structure and ground state.", "The gap in r²SCAN is typically 20 to 30% too narrow, by our tests.", "r²SCAN can choose the wrong magnetic order, or give one to a crystal that really has none."], "caution": "Some of these results are doubtful; see the notes after them.", "structure": {"cell": {"a": 7.114, "b": 9.245, "c": 4.968, "beta": 101.85}, "sites": [["Gd", "4g", 0, 0.3043, 0], ["Ge", "4i", 0.2268, 0, 0.4124], ["O", "2c", 0, 0, 0.5], ["O", "4i", 0.3937, 0, 0.7232], ["O", "8j", 0.2405, 0.1559, 0.2171]], "relaxed_in": "r²SCAN", "starting_structure": "a calculated one from the Alexandria database", "slab": {"atoms": 110, "thickness_A": 24.3, "surface_cell": {"a": 7.11, "b": 9.24, "gamma": 90.0}}}, "values": {"surface_energy_J_per_m2": null, "ionisation_energy_eV": null, "electron_affinity_eV": null}, "ground_state": {"method": "r²SCAN", "program": "dft", "energy_above_hull_meV_per_atom": 18, "magnetic_order": "antiferromagnetic"}, "notes_on_the_results": {"notes": ["The slab, or the cell that it's set against, may not have kept the crystal's state of spins and orbitals, since the slab has under a quarter of that cell's gap. So its figures are unreliable, and none is given as a value.", "The remaining notes are on the crystal's structure and ground state.", "The crystal lies 18 meV per atom above another structure of this formula, one from OQMD in space group P4_12_12.", "Another structure of this formula, a measured one (COD 1528084) in space group P1, lies 11 meV per atom below the crystal."], "on_the_method": {"known_error": "None applies, since it gives no value."}}, "run_times": {"this_property": ["The learned potential PET-OMat, first guess at the structure, which DFT may not use (11 atoms): 17 s on 4 vCPUs (Intel Xeon).", "The learned potential PET-OMat, screening and relaxations of candidate slabs, 3 runs (at most 96 atoms): from 88 s (1 face) to 8.6 min (14 faces) on 16 vCPUs, summing to 13 min.", "r²SCAN relaxation in a fixed cell, 8 runs (spin-polarised, cell with vacuum): from 41 s (22 atoms, 12 k-points, 6 steps) to 7.4 min (110 atoms, 12 k-points, 7 steps) on 16 vCPUs (Intel Xeon), summing to 23 min.", "r²SCAN single point, 14 runs (spin-polarised): from 14 s (11 atoms, 175 k-points) to 7.9 min (110 atoms, 16 k-points, cell with vacuum) on 16 vCPUs (Intel Xeon), summing to 26 min.", "r²SCAN single point, 4 runs (spin-polarised): from 12 s (11 atoms, 80 k-points) to 56 s (33 atoms, 6 k-points, cell with vacuum) on 4 vCPUs, summing to 2.0 min.", "r²SCAN single point with band energies, 4 runs (spin-polarised, cell with vacuum): from 96 s (33 atoms, 20 k-points, bands at 38 k-points) to 11 min (110 atoms, 16 k-points, bands at 14 k-points) on 16 vCPUs (Intel Xeon), summing to 20 min.", "r²SCAN single point with band energies, 2 runs (11 atoms, bands at 1 k-point, spin-polarised): 12 s (36 k-points) and 15 s (54 k-points) on 4 vCPUs (Intel Xeon).", "HSE06 single point with band energies (11 atoms, 36 k-points, bands at 2 k-points, spin-polarised): 33 s on 16 vCPUs (Intel Xeon).", "HSE06 single point, 4 runs (spin-polarised, cell with vacuum): from 53 s (22 atoms, 9 k-points) to 9.1 min (66 atoms, 6 k-points) on 16 vCPUs, summing to 14 min.", "Together these used 26 vCPU-hours.", "These runs were for 4 cuts of its faces together."]}}